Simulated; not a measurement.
{"formula": "Ge", "space_group": "Fd-3m", "property": "point defect", "of": {"defect": "Zn on Ge's site"}, "method": {"name": "r²SCAN supercell at one k-point, searched from several starting structures in PBEsol, corrected for its size, and set against HSE06's band edges, with the energies of the states that are stable or nearly so from a larger supercell of 128 atoms", "program": "VASP 6.6.1, with our DFT code for the band edges and the permittivity, and pydefect 0.10.1 for the correction", "known_error": "This sort of defect wasn't checked systematically, but donors' levels deeper than 0.1 eV were 0.4 eV from measured ones on average, and anion vacancies' 0.6 eV; formation energies were 0.5 eV off for Schottky and Frenkel pairs, nearly all in halides, and a like calculation of neutral oxygen vacancies was 0.8 eV off; those tests had no larger supercell. This method failed a later check on impurities in Ge, which was that check's only host with a gap under 1 eV. It missed 7 of 21 measured levels, and we allowed at most a fifth. With each missed one put at a band edge, it was off by 24% of the gap on average, and a guess of mid-gap by 23%. That leaves out 9 more, which it hadn't settled or hadn't been run for."}, "notes": ["Charges from 0 to −2 were calculated, in a supercell of 54 atoms whose images lie 12.0 Å apart. There, at one mean-value k-point, away from Γ, VASP relaxed eight defect structures with PBEsol, and then, with r²SCAN, the best at each charge that the defect held. A relaxation stops, often at its first step in the second functional, once it is predicted to gain under 4 meV more in the first or 8 meV in the second, and that gain is counted. One that runs out of steps may have up to 50 meV left. The size correction (after Kumagai and Oba) uses a static permittivity of 17.5. Across a direct gap of only 0.37 eV that permittivity may be too large, and so the correction too small.", "Only the nearest neighbours are listed, so longer bonds may be left out."], "caution": "Some of these results are doubtful; see the notes after them.", "values": {"host_band_gap_eV": 0.77, "stable_charges": [0, -1, -2], "further_charges_may_be_stable": true, "transition_levels": [{"charges": "0/-1", "above_valence_band_eV": null, "below_conduction_band_eV": null}, {"charges": "-1/-2", "above_valence_band_eV": 0.26, "below_conduction_band_eV": 0.5}], "formation_energy_with_fermi_level_at_valence_band_top_eV": {"0": null, "-1": 1.17, "-2": 1.44}, "formation_energy_with_fermi_level_in_mid_gap_eV": 0.67, "growth_for_these_energies": {"favours_the_defect": "most", "chemical_potentials_from_elements_at_0_K_eV": {"Zn": 0.0, "Ge": 0.0}, "in_equilibrium_with": ["elemental Ge", "elemental Zn"]}, "unpaired_electrons": {"-1": 1, "-2": 0}}, "measured": ["Measured on Ge (Fd-3m): defect level above the valence band 0.09 eV (for Zn, double acceptor, second hole).", "Measured on Ge (Fd-3m): defect level above the valence band 0.09 eV (for Zn, second acceptor level).", "Measured on Ge (Fd-3m): defect level above the valence band 0.09 eV (for Zn, acceptor, second level).", "Measured on Ge (Fd-3m): defect level above the valence band 0.03 eV (for Zn, double acceptor, first level (0/-)).", "Measured on Ge (Fd-3m): defect level above the valence band 0.035 eV (for Zn, double acceptor, first level).", "Measured on Ge (Fd-3m): defect level above the valence band 0.03 eV (for Zn, double acceptor, 0/-, Hall effect)."], "structure": {"origin_choice": 2, "cell": {"a": 5.673}, "sites": [["Ge", "8a", 0.125, 0.125, 0.125]], "relaxed_in": "r²SCAN", "starting_structure": "a measured one from the Crystallography Open Database"}, "ground_state": {"method": "r²SCAN", "program": "our DFT code", "energy_above_hull_meV_per_atom": 0, "magnetic_order": "none"}, "notes_on_the_results": {"notes": ["Aligned by the mean electrostatic potential, HSE06's valence-band top lies 0.12 eV below r²SCAN's, and its conduction-band bottom 0.24 eV above r²SCAN's, whose gap is 0.41 eV with the supercell's settings. Unless it is said below, a deep level stays put while those edges move, so its depth changes by that edge's shift.", "With r²SCAN, VASP also relaxed the states that are stable or nearly so in a larger supercell, of 128 atoms whose images lie 16.0 Å apart, and corrected them likewise. That changed their energies by +0.06 eV at −1 and 0.00 eV at −2. The results include those changes, while the structures, the relaxation that follows a capture and any other state's energy are the first cell's. Counting from the valence-band top, the first cell alone gave (0/−1) not settled; (−1/−2) at 0.32 eV.", "The level (0/−1) isn't given: a further hole may well be held like the one before it, but this method can't show how deeply. It isn't known whether the defect can turn positive. At a charge of −1 the hole has a wide orbital made of the band's own states, so that hole's energy is counted from the valence-band top, and moves with it from r²SCAN to HSE06.", "At a charge of −2, it has 4 Ge at 2.35 Å, where Ge had 4 Ge at 2.46 Å. At a charge of −1, with one unpaired electron and 42% of the atoms' spin on five Ge and one Zn, it has 4 Ge at 2.36 to 2.39 Å, where Ge had 4 Ge at 2.46 Å.", "These energies put the crystal 1 meV per atom above its competing phases of other formulas, which is within the functional's error, so it is taken as level with them, which narrows the chemical potentials' range or fixes them.", "The following capture's numbers are only for information, and aren't settled, since a carrier has a wide orbital, which so small a cell confines. At a charge of −1 the defect can capture an electron from the conduction-band bottom, which frees 0.50 eV. The atoms then move, by 1.2 amu^½ Å in mass-weighted distance, and give 0.09 eV to phonons, so the emission peaks at 0.41 eV. Of that relaxation, 0.03 eV is the correction for the cell's size, mostly for the ions' polarisation beyond it. The motion and its forces are only those within the cell. They relax too little within the cell for the phonons' energy to be told from noise, but by a classical estimate the band is 0.16 eV wide at half its height at 300 K. As it came, that energy is 31 meV, for a Huang–Rhys factor of 3.0, which is only for information. The two states' parabolas cross 0.46 eV up, which is the classical barrier to capture without light. Any error in HSE06's gap passes into these energies.", "These numbers aren't settled, and are only for information. With the Fermi level at the valence-band top, the formation energy came out at 1.16 eV or less at a charge of 0. A bound isn't a run's energy, but that of the next charge with a weakly bound carrier added.", "With the Fermi level less than 0.05 eV below the conduction-band bottom its energy is below zero, so it would form until it had pushed the Fermi level back.", "The functionals r²SCAN, HSE06 and DD-RSH-CAM agree that this defect can turn negative (an acceptor level), and that it is stable at a charge of 0, −1 and −2. A level counts here however deep it is, and needn't dope the crystal. Further charges may be stable in each. No level has a value in two of them. These results aren't independent: each hybrid starts from r²SCAN's structures and spins and tries no other charge, and r²SCAN takes HSE06's band edges.", "Across a series of dopants on Ge's site in this crystal, r²SCAN, HSE06 and DD-RSH-CAM mostly agree on the trend of the levels that all three give as values. Among 17 dopants, 51 pairs of those levels have the same charges and lie at least 5% of the gap apart in some functional, and all three put 48 of these pairs in the same order. That leaves out any level that one of them doesn't settle, on which they may agree less. On whether a dopant can turn positive, negative, both or neither anywhere in the gap, they agree for 21 of the 24 whose stable charges all three give.", "The remaining notes are on the crystal's structure and ground state.", "In r²SCAN, a gap as narrow as this crystal's is often half the real one, or less."]}, "run_times": {"this_property": ["Our DFT code, r²SCAN single point (2 atoms, 6×6×6 k-mesh): 4 s on 4 vCPUs (Intel Xeon).", "Our DFT code, HSE06 single point with band energies (2 atoms, 7×7×7 k-mesh, bands at 3 k-points): 10 s on 16 vCPUs (AMD EPYC).", "Our DFT code, r²SCAN single point with band energies (2 atoms, 7×7×7 k-mesh, bands at 4 k-points): 5 s on 4 vCPUs (Intel Xeon).", "Our DFT code, r²SCAN DFPT Γ-point phonons, permittivity and Born charges with their ground state (2 atoms, 9×9×9 k-mesh, further k-points of its own for the field's response): 20 s on 4 vCPUs (Intel Xeon).", "pydefect, finite-size charge corrections, 11 runs: 2 to 3 s each on 4 vCPUs (AMD EPYC), summing to 24 s.", "Its runs, timed or not, include those on the perfect crystal, and any on an element, but not those behind its hull of competing phases."]}}